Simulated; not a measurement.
{"formula": "Sc6BiAs2S3", "space_group": "C2/m", "property": "orbital make-up of the electronic states", "method": {"name": "r²SCAN, with Löwdin's projections of the states", "program": "our DFT code", "known_error": "In our tests on 61 crystals, our DFT code and VASP agreed within 0.05 eV on a centre and 1 point on a share nine times in ten, but another choice of orbitals often changes a share by 10 to 60% of itself, and typically moves a centre by 0.1 eV, or by 0.3 for an early metal's d and 0.7 for a metal's p."}, "notes": ["Our DFT code projects the states on free atoms' orbitals, made orthogonal by Löwdin's method, and our own script averages over energy, so counts and shares are approximate.", "A shell's centre is the mean energy of the middle 80% of its filled states, over all its element's atoms, and its marks are the means around their 10% and 90% points. Its count includes its share of the bonds, so a formally empty shell has one too.", "Energies are from the Fermi level, and states are counted down to −17 eV. A shell may have gaps between its marks, so its centre is a mean and needn't be a level. Weight in a distant band can pull a mark far out, and the centre too.", "Densities of states are of both spins, and are converged to about 5%, except beside narrow peaks and in dips. Those at the Fermi level are averaged over about 0.1 eV, so beside a steep edge they take in its tail.", "The rest of the states lies in shells that aren't named, such as most elements' outer s, or in no orbital, as between the atoms. Most metals' empty p shells aren't projected on, so their neighbours' counts and shares take in part of that weight.", "The d shell of Sc is wide enough to take in part of the neighbours' states, so its weight in the filled states and at the Fermi level can be too high.", "These states are calculated without spin–orbit coupling, which would split Bi 6p."], "values": {"filled_shells": {"Sc 3d": {"electrons_per_atom": 1.9, "centre_eV": -3.18, "lower_mark_eV": null, "upper_mark_eV": -0.3}, "Bi 6s": {"electrons_per_atom": 1.6, "centre_eV": -11.5, "lower_mark_eV": -12.1, "upper_mark_eV": -10.2}, "Bi 6p": {"electrons_per_atom": 3.9, "centre_eV": -2.8, "lower_mark_eV": -5.2, "upper_mark_eV": -1.4}, "As 4s": {"electrons_per_atom": 1.6, "centre_eV": -11.54, "lower_mark_eV": -12.0, "upper_mark_eV": -10.6}, "As 4p": {"electrons_per_atom": 4.1, "centre_eV": -3.4, "lower_mark_eV": -5.1, "upper_mark_eV": -2.2}, "S 3p": {"electrons_per_atom": 4.8, "centre_eV": -5.38, "lower_mark_eV": -6.4, "upper_mark_eV": -3.9}}, "states_at_the_fermi_level_per_eV_per_atom": 0.39, "mean_states_per_eV_per_atom_in_ranges_from_the_fermi_level": {"−1.5 to 0 eV": 0.21, "−0.3 to 0 eV": 0.36, "0 to 0.3 eV": 0.43, "0 to 1.5 eV": 0.83}, "shares_at_the_fermi_level_percent": {"Sc 3d": 84, "Bi 6p": 3, "S 3p": 3, "As 4p": 3, "the rest": 7}, "states_at_the_fermi_level_per_eV_per_atom_of_its_element": {"Sc 3d": 0.66, "Bi 6s": 0.004, "Bi 6p": 0.16, "As 4s": 0.003, "As 4p": 0.063, "S 3p": 0.05}}, "structure": {"cell": {"a": 16.757, "b": 3.832, "c": 7.733, "beta": 103.21}, "sites": [["Sc", "4i", 0.1681, 0, 0.5829], ["Sc", "4i", 0.176, 0, 0.0919], ["Sc", "4i", 0.5004, 0, 0.2786], ["Bi", "2a", 0, 0, 0], ["As", "4i", 0.333, 0, 0.6659], ["S", "2c", 0, 0, 0.5], ["S", "4i", 0.3348, 0, 0.1679]], "relaxed_in": "r²SCAN", "starting_structure": "a calculated one from the Alexandria database"}, "ground_state": {"method": "r²SCAN", "program": "our DFT code", "energy_above_hull_meV_per_atom": 61, "magnetic_order": "none"}, "notes_on_the_results": {"notes": ["Part of Sc 3d lies far down, among the s bands, which pull its lower mark down to −8.5 eV, so that isn't given as a value.", "Within 1.5 eV of the Fermi level the density of states, per eV and atom and averaged over about 0.1 eV, is highest (1.58) at the upper end of that range. Within 1.5 eV of the Fermi level it is lowest (0.13) at −1.40 eV."]}, "run_times": {"this_property": ["Our DFT code, r²SCAN single point with density of states (12 atoms, 500 k-points, 2,916-point k-mesh for the density of states): 75 s on 16 vCPUs (AMD EPYC)."]}}